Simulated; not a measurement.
{"formula": "CsRbCdPb", "space_group": "P2_1/m", "property": "band gap under pressure", "method": {"name": "r²SCAN, from cells of slightly less and more volume with the shape and atoms relaxed, at 0 K", "program": "dft", "known_error": "In our tests of r²SCAN on nine mostly stiff crystals without moments, the gap's dE/d ln V was on average 1.0 eV from the measured one and its dE/dP 7 meV per GPa, though a soft crystal's error per GPa can be many times that."}, "notes": ["The slopes leave out spin–orbit coupling, which can change them.", "The remaining notes are on the crystal's structure and ground state.", "Without spin–orbit coupling, the gap in r²SCAN of a compound of Pb, Bi or Po can be far wider than the real one, as it is in PbTe and Bi₂Te₃."], "caution": "Some of these results are doubtful; see the notes after them.", "structure": {"cell": {"a": 7.163, "b": 6.908, "c": 7.682, "beta": 106.96}, "sites": [["Cs", "2e", 0.4607, 0.25, 0.8231], ["Rb", "2e", 0.8098, 0.25, 0.495], ["Cd", "2a", 0, 0, 0], ["Pb", "2e", 0.2375, 0.25, 0.2692]], "relaxed_in": "r²SCAN", "starting_structure": "a calculated one from the Open Quantum Materials Database"}, "values": {"gap_slope_with_pressure_meV_per_GPa": -50.6, "gap_slope_with_log_volume_eV": 0.59, "least_direct_gap_slope_with_log_volume_eV": 1.26, "hydrostatic_bulk_modulus_GPa": 11.7}, "ground_state": {"method": "r²SCAN", "program": "dft", "energy_above_hull_meV_per_atom": 0, "band_gap_eV": 0.41, "band_gap_with_spin_orbit_eV": 0.36, "magnetic_order": "none"}, "notes_on_the_results": {"notes": ["With 2% less and more volume (steps of 0.02 in ln V), and the shape and atoms relaxed, the pressure changes by +0.25 and −0.22 GPa, which is a bulk modulus of 11.7 GPa. Each 1% of volume changes a by 0.36%, b by 0.42% and c by 0.24%, and the angles too.", "The r²SCAN gap changes by −12 meV when squeezed and by +12 meV when stretched, so dE/d ln V is 0.59 eV and dE/dP is −50.6 meV per GPa.", "The least direct gap changes by −26 meV when squeezed and by +25 meV when stretched, so its dE/d ln V is 1.26 eV and its dE/dP is −107.7 meV per GPa.", "A slope of under 1 eV in the volume is within the method's error, so even its sign is unsure."]}, "run_times": {"this_property": ["r²SCAN relaxation in a fixed cell, 7 runs (8 atoms, 120 k-points): from 12 s (1 step) to 28 s (4 steps) on 16 vCPUs (Intel Xeon), summing to 1.9 min.", "r²SCAN single point with band energies, 3 runs (8 atoms, 72 k-points): from 34 s to 37 s (both of those: bands at 51 k-points) on 4 vCPUs (Intel Xeon), summing to 1.8 min.", "Together these used 37 vCPU-minutes."]}}